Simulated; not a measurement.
{"formula": "C10H10O6", "space_group": "C2/c", "property": "band gap", "method": {"name": "HSE06, without phonons or spin–orbit coupling, but for the values that name the coupling", "program": "dft", "known_error": ""}, "notes": ["Coordinates of k are in the reciprocal axes of the conventional cell."], "values": {"band_gap_eV": 3.02, "gap_type": "direct", "valence_top_at": "zone-boundary point k = (1, 0, 0)", "conduction_bottom_at": "zone-boundary point k = (1, 0, 0)", "least_direct_gap_eV": 3.02, "band_gap_with_spin_orbit_eV": 3.02}, "structure": {"cell": {"a": 11.748, "b": 10.357, "c": 7.396, "beta": 90.66}, "sites": [["C", "8f", 0.0236, 0.1464, 0.03], ["C", "8f", 0.0409, 0.3765, 0.0401], ["C", "8f", 0.0632, 0.3917, 0.548], ["C", "8f", 0.1053, 0.4858, 0.089], ["C", "8f", 0.2173, 0.4811, 0.1857], ["H", "8f", -0.017, 0.1429, 0.617], ["H", "8f", 0.0755, 0.0671, 0.0798], ["H", "8f", 0.0608, 0.1446, 0.4099], ["H", "8f", 0.115, 0.3096, 0.5867], ["H", "8f", 0.2122, 0.2956, 0.1898], ["O", "8f", 0.0846, 0.2596, 0.0846], ["O", "8f", 0.2318, 0.0793, 0.2726], ["O", "8f", 0.2378, 0.1332, 0.7716]], "relaxed_in": "r²SCAN+rVV10", "starting_structure": "a measured one from the Crystallography Open Database"}, "ground_state": {"method": "r²SCAN+rVV10", "program": "dft", "energy_above_hull_meV_per_atom": 218, "band_gap_eV": 2.26, "magnetic_order": "none"}, "notes_on_the_results": {"notes": ["The conduction bands are as low at the zone-boundary point k = (0.5, 0.5, 0), to within 0.01 eV.", "Spin–orbit coupling doesn't change the gap in r²SCAN on this structure, and so is taken not to change HSE06's.", "The remaining notes are on the crystal's structure and ground state.", "Its volume ends 6% smaller than in the measured structure from which it began. The calculation leaves out thermal and zero-point expansion."]}, "run_times": {"this_property": ["HSE06 single point with band energies (52 atoms, 3×3×3 k-mesh, bands at 6 k-points): 25 s on 16 vCPUs (Intel Xeon).", "r²SCAN single point, 2 runs (52 atoms): 5 s (24 k-points) and 13 s (96 k-points) on 16 vCPUs (Intel Xeon).", "r²SCAN single point with band energies, 2 runs (52 atoms, 24 k-points): 14 s (bands at 39 k-points) and 19 s (bands at 67 k-points) on 16 vCPUs (Intel Xeon).", "r²SCAN+SOC single point with band energies (52 atoms, 24 k-points, with a search for the band edges over many further k-points): 30 s on 16 vCPUs (Intel Xeon).", "Together these used 28 vCPU-minutes.", "Of these, the runs added for a study of the band edges with spin–orbit coupling (methods run: r²SCAN, r²SCAN+SOC) used 22 vCPU-minutes.", "A calculation may also rest on runs that weren't added for it."]}}